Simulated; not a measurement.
{"formula": "CsRbPaBr6", "space_group": "P-31c", "property": "orbital make-up of the electronic states", "method": {"name": "r²SCAN+rVV10, with Löwdin's projections of the states", "program": "our DFT code", "known_error": "In our tests on 61 crystals, our DFT code and VASP agreed within 0.05 eV on a centre and 1 point on a share nine times in ten, but another choice of orbitals often changes a share by 10 to 60% of itself, and typically moves a centre by 0.1 eV, or by 0.3 for an early metal's d and 0.7 for a metal's p."}, "notes": ["Our DFT code projects the states on free atoms' orbitals, made orthogonal by Löwdin's method, and our own script averages over energy, so counts and shares are approximate.", "A shell's centre is the mean energy of the middle 80% of its filled states, over all its element's atoms, and its marks are the means around their 10% and 90% points. Its count includes its share of the bonds, so a formally empty shell has one too.", "Energies are from the valence-band top, and states are counted down to −12 eV, or −17 for Cs 5p, Rb 4p, Pa 6d and Br 4p. A shell may have gaps between its marks, so its centre is a mean and needn't be a level. Weight in a distant band can pull a mark far out, and the centre too.", "In reality the 5f states of Pa are much changed by spin–orbit coupling and by correlation, which are left out, so their figures are only a rough guide.", "The shares of the highest filled and the lowest empty state are means over any states that are degenerate with them. Those within 0.3 eV can differ, since a flatter band nearby can outweigh that state.", "The rest of the states lies in shells that aren't named, such as most elements' outer s, or in no orbital, as between the atoms. Most metals' empty p shells aren't projected on, so their neighbours' counts and shares take in part of that weight.", "The empty d shell of Cs isn't projected on, so the other atoms' shares take in part of that weight.", "The d shell of Pa is wide enough to take in part of the neighbours' states, so its weight in the filled states can be too high.", "These states are calculated without spin–orbit coupling, which would split Br 4p, Cs 5p and Rb 4p.", "The remaining notes are on the crystal's structure and ground state.", "Few compounds of Pa have been made, so a missing competing phase is likelier than usual.", "A partly filled 5f shell has several states in r²SCAN, and a calculation can end in one that is up to 0.1 eV per atom above the lowest, with another gap and another ranking of the magnetic orders.", "r²SCAN puts the filled 5f levels of protactinium too high and the empty ones too low, so the real gap may be much wider than r²SCAN's, as it was by 1.5 to 2 eV in our tests of three dioxides.", "With spin–orbit coupling a gap in r²SCAN+rVV10 is usually too narrow, so it needn't be nearer the real one than the gap without.", "r²SCAN+rVV10 can choose the wrong magnetic order, or give one to a crystal that really has none."], "caution": "The crystal's structure or ground state is in some doubt; see the notes after the results.", "structure": {"cell": {"a": 8.647, "c": 11.716}, "sites": [["Cs", "2c", "1/3", "2/3", 0.25], ["Rb", "2b", 0, 0, 0], ["Pa", "2d", "2/3", "1/3", 0.25], ["Br", "12i", 0.072, 0.3946, 0.6141]], "relaxed_in": "r²SCAN+rVV10", "starting_structure": "a calculated one from the Alexandria database"}, "values": {"filled_shells": {"Cs 5p": {"electrons_per_atom": 6.0, "centre_eV": -8.76, "lower_mark_eV": -8.8, "upper_mark_eV": -8.7}, "Rb 4p": {"electrons_per_atom": 6.0, "centre_eV": -11.48, "lower_mark_eV": -11.6, "upper_mark_eV": -11.4}, "Pa 6d": {"electrons_per_atom": 2.2, "centre_eV": null, "lower_mark_eV": null, "upper_mark_eV": -3.5}, "Pa 5f": {"electrons_per_atom": 1.8, "centre_eV": -1.31, "lower_mark_eV": -3.3, "upper_mark_eV": 0.0}, "Br 4p": {"electrons_per_atom": 5.4, "centre_eV": -3.33, "lower_mark_eV": -4.4, "upper_mark_eV": -2.5}}, "shares_within_0.3_eV_of_the_valence_band_top_percent": {"Pa 5f": 100}, "shares_within_0.3_eV_of_the_conduction_band_bottom_percent": {"Pa 5f": 86, "Br 4p": 10, "the rest": 3}, "shares_of_the_highest_filled_state_percent": {"Pa 5f": 100}, "shares_of_the_lowest_empty_state_percent": {"Pa 5f": 87, "Br 4p": 9, "the rest": 4}, "other_spins_edge_below_the_valence_band_top_eV": 2.25, "other_spins_edge_above_the_conduction_band_bottom_eV": 0.42, "top_and_bottom_have_opposite_spins": false}, "ground_state": {"method": "r²SCAN+rVV10", "program": "our DFT code", "energy_above_hull_meV_per_atom": 66, "magnetic_order": "ferromagnetic", "kind_of_order_is_decided_in_this_method": false}, "notes_on_the_results": {"notes": ["Part of Pa 6d lies far down, among the s bands, which pull its lower mark down to −15.6 eV, and can pull its centre too, which comes out at −5.67 eV, so neither is given as a value.", "The highest energy at which Cs 5p holds most of the states is −8.74 eV, and the next band begins 4.05 eV above that. The highest energy at which Rb 4p holds most of the states is −11.44 eV, and the next band begins 2.65 eV above that.", "The remaining notes are on the crystal's structure and ground state.", "The ground state's moments on protactinium are the spins alone, without the orbital moments that spin–orbit coupling brings. The real moments on protactinium, and their order, may be quite different, or they may vanish.", "The magnetic order is undecided, since the lowest states are too close to rank with confidence. The spins lie 7.7 Å or more apart and hardly couple, so they would be paramagnetic at all but the lowest temperatures."]}, "run_times": {"this_property": ["Our DFT code, r²SCAN+rVV10 single point with density of states (18 atoms, 48 k-points, 320-point k-mesh for the density of states, spin-polarised): 40 s on 16 vCPUs (AMD EPYC)."]}}